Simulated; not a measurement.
{"formula": "Ni2P", "space_group": "Pnma", "property": "electric field gradients and quadrupole couplings", "method": {"name": "r²SCAN", "program": "our DFT code", "known_error": "In our tests on 74 crystals, 83 quadrupole couplings of various elements lay typically 10% from the measured ones, and within 25% four times in five, though small ones can be far off."}, "notes": ["The gradients are for atoms at rest. Vzz is the tensor's principal value of largest size. A coupling is the size of eQVzz/h, for the isotope's tabulated quadrupole moment Q (Stone, IAEA, INDC(NDS)-0833, 2021). A site's number counts its element's sites in the structure's order."], "caution": "Some of these results are doubtful; see the notes after them.", "values": {"sites": {"Ni1": {"Vzz_1e21_V_per_m2": -1.39, "asymmetry": 0.18, "Vzz_axis": "at 41° to its shortest bond (to P)", "isotope": "61Ni", "quadrupole_coupling_size_MHz": 5.43, "highest_NQR_line_MHz": 2.73}, "Ni2": {"Vzz_1e21_V_per_m2": -1.18, "asymmetry": 0.9, "Vzz_axis": "at 42° to its shortest bond (to P)", "isotope": "61Ni", "quadrupole_coupling_size_MHz": 4.61, "highest_NQR_line_MHz": 2.6}, "P": {"Vzz_1e21_V_per_m2": -2.02, "asymmetry": 0.88}}}, "structure": {"cell": {"a": 5.714, "b": 3.485, "c": 6.616}, "sites": [["Ni", "4c", 0.0278, 0.25, 0.1613], ["Ni", "4c", 0.1402, 0.25, 0.5636], ["P", "4c", 0.2509, 0.25, 0.8761]], "relaxed_in": "r²SCAN", "starting_structure": "a calculated one from the Open Quantum Materials Database"}, "ground_state": {"method": "r²SCAN", "program": "our DFT code", "energy_above_hull_meV_per_atom": 55, "magnetic_order": "none"}, "notes_on_the_results": {"notes": ["By Löwdin's projections, Ni1's d orbitals hold 8.91 electrons, and dxy + dx²−y² − (dxz + dyz)/2 − dz² is −0.05, with z along the axis of Vzz; Ni2's d orbitals hold 8.90 electrons, and dxy + dx²−y² − (dxz + dyz)/2 − dz² is −0.02, with z along the axis of Vzz. These counts move charge from anions to cations, so they compare only between sites with like neighbours, and to about 0.03 electron. A positive imbalance makes Vzz more positive, but uneven p orbitals, which aren't counted, often outweigh it.", "The gradient at Ni1 and Ni2 is less sure than the known error says. In our repeats of gradients over 0.3 × 10²¹ V/m² that passed our other checks, our DFT code's and VASP's sizes differed by over a quarter at 17 of 48 sites of Ni and 12 of 44 of Ir, against 4% of all others.", "At P, a coarser mesh of k-points may change the gradient by up to a quarter, or by 0.04 × 10²¹ V/m² where it is small.", "Where the asymmetry is near 1, Vzz's sign and axis say little.", "The remaining notes are on the crystal's structure and ground state.", "The crystal lies 55 meV per atom above another structure of this formula, one from Alexandria in space group Fm-3m.", "Another structure of this formula, a measured one (COD 1537576) in space group P-62m, lies 22 meV per atom below the crystal."]}, "run_times": {"this_property": ["Our DFT code, r²SCAN single point with electric field gradients (12 atoms, 1,440 k-points): 31 s on 16 vCPUs (Intel Xeon).", "Our DFT code, r²SCAN single point with electric field gradients (12 atoms, 672 k-points): 93 s on 4 vCPUs (Intel Xeon).", "Our DFT code, r²SCAN single point (12 atoms, 672 k-points): 2.0 min on 4 vCPUs (Intel Xeon).", "Together these used 23 vCPU-minutes."]}}